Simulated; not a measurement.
{"formula": "Pd2Pt2Sn", "space_group": "C2/m", "property": "electric field gradients and quadrupole couplings", "method": {"name": "r²SCAN", "program": "our DFT code", "known_error": "These runs use's own PAW data, which differ from the ground state's."}, "notes": ["The gradients are for atoms at rest. Vzz is the tensor's principal value of largest size. A coupling is the size of eQVzz/h, for the isotope's tabulated quadrupole moment Q (Stone, IAEA, INDC(NDS)-0833, 2021).", "Spin–orbit coupling is left out, which can move the gradients at and beside Pt and Sn. In our tests it moved some heavy elements' by next to nothing, and Bi's in Bi₂Se₃ by over half.", "We haven't compared a gradient at Pt with measurement, so the known error doesn't cover it."], "caution": "Some of these results are doubtful; see the notes after them.", "values": {"sites": {"Pd": {"Vzz_1e21_V_per_m2": 3.76, "asymmetry": 0.79, "isotope": "105Pd", "quadrupole_coupling_size_MHz": 60.0, "highest_NQR_line_MHz": 16.4}, "Pt": {"Vzz_1e21_V_per_m2": 7.78, "asymmetry": 0.93, "Vzz_axis": "at 56° to its shortest bond (to Pt)"}, "Sn": {"Vzz_1e21_V_per_m2": -2.97, "asymmetry": 0.06}}}, "structure": {"cell": {"a": 8.819, "b": 4.073, "c": 6.206, "beta": 134.34}, "sites": [["Pd", "4i", 0.1956, 0, 0.7965], ["Pt", "4i", 0.4009, 0, 0.6005], ["Sn", "2a", 0, 0, 0]], "relaxed_in": "r²SCAN", "starting_structure": "a calculated one from the Alexandria database"}, "ground_state": {"method": "r²SCAN", "program": "our DFT code", "energy_above_hull_meV_per_atom": 47, "magnetic_order": "none"}, "notes_on_the_results": {"notes": ["By Löwdin's projections in our DFT code, Pt's d orbitals hold 9.11 electrons, and dxy + dx²−y² − (dxz + dyz)/2 − dz² is +0.02, with z along the axis of Vzz. These counts move charge from anions to cations, so they compare only between sites with like neighbours, and to about 0.03 electron. A positive imbalance makes Vzz more positive, but uneven p orbitals, which aren't counted, often outweigh it.", "The gradient at Pd and Pt is what is left of large parts that cancel. In our repeats of gradients over 0.3 × 10²¹ V/m² that passed our other checks, our DFT code's and VASP's sizes differed by over a quarter at 3 of 36 sites of Pd.", "At Pd and Sn, a coarser mesh of k-points may change the gradient by up to a quarter, or by 0.04 × 10²¹ V/m² where it is small.", "Where the asymmetry is near 1, Vzz's sign and axis say little."]}, "run_times": {"this_property": ["Our DFT code, r²SCAN single point with electric field gradients (5 atoms, 5,324 k-points): 28 s on 16 vCPUs (Intel Xeon).", "Our DFT code, r²SCAN single point with electric field gradients on a coarser k-mesh as a check (5 atoms, 2,400 k-points): 79 s on 4 vCPUs (Intel Xeon).", "Our DFT code, r²SCAN single point (5 atoms, 1,152 k-points): 35 s on 4 vCPUs (Intel Xeon).", "Together these used 15 vCPU-minutes."]}}